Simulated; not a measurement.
{"formula": "Ag3HgVO4", "space_group": "P1", "property": "Bader charges", "method": {"name": "r²SCAN+U (U = 1 eV on V), with Bader's analysis of the density", "program": "our DFT code", "known_error": "In our tests on over 100 crystals, our DFT code's and VASP's mean charges of an element differed by 0.01 e in the median, and by about 0.3 e at most, in perchlorates, where our DFT code's match a calculation with all the electrons."}, "notes": ["A Bader charge is not an oxidation state: in a salt it's usually smaller, and in an alloy it also counts how the atoms share the space.", "Our own script averages the atoms' charges, and gives any maximum of the density on a bond between two like atoms of a non-metal or metalloid to those atoms.", "The values leave out spin–orbit coupling.", "The remaining notes are on the crystal's structure and ground state.", "r²SCAN+U puts Cu's and Ag's filled d levels too high, so such a compound's gap is typically 0.8 to 1.5 eV too narrow, and can close."], "structure": {"cell": {"a": 4.634, "b": 5.839, "c": 6.038, "alpha": 81.47, "beta": 66.86, "gamma": 67.11}, "sites": [["Ag", "1a", 0, 0, 0], ["Ag", "1a", 0.161, 0.5131, 0.18], ["Ag", "1a", 0.4778, 0.8427, 0.3285], ["Hg", "1a", 0.8116, 0.6594, 0.8713], ["V", "1a", 0.6074, 0.2473, 0.5779], ["O", "1a", 0.3003, 0.4961, 0.5076], ["O", "1a", 0.4878, -0.0085, 0.657], ["O", "1a", 0.6562, 0.3289, 0.8199], ["O", "1a", 0.9783, 0.1727, 0.3329]], "relaxed_in": "r²SCAN+U (U = 1 eV on V)", "starting_structure": "a calculated one from the Materials Project"}, "values": {"mean_charges_e": {"Ag": 0.51, "Hg": 0.48, "V": 2.24, "O": -1.07}, "mean_basin_volumes_Å3": {"Ag": 18.5, "Hg": 21.4, "V": 7.4, "O": 13.5}}, "ground_state": {"method": "r²SCAN+U", "program": "our DFT code", "energy_above_hull_meV_per_atom": 0, "magnetic_order": "none"}, "run_times": {"this_property": ["Our DFT code, r²SCAN+U single point with Bader charges (9 atoms, 288 k-points): 37 s on 16 vCPUs (Intel Xeon)."]}}